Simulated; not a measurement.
{"formula": "VNiCuZn", "space_group": "P4mm", "property": "optical response and colour of a metal", "method": {"name": "r²SCAN", "program": "dft", "known_error": "In our tests on 21 metals, its reflectance near 633 nm missed the measured one by 4 percentage points in the median, but by 19 to 28 in copper, TiN and AuAl₂, and in an earlier test by 38 in VN."}, "notes": ["The spectrum is that of independent particles, without local fields or spin–orbit coupling. The free electrons' damping isn't calculated, but taken as 0.1 eV. The transitions between bands are smeared by 0.1 eV, and their lifetimes, which would smooth peaks and dips, are left out.", "A reflectance is a flat surface's at normal incidence, and the colour is that of its mirror reflection in daylight. They and ε are means over polarisations. The film is free-standing and has that mean ε, and the sunlight is AM1.5G. The sphere is far smaller than the wavelength, and a value for a range is a mean over photon energy. The dip is the lowest clear local minimum from 390 to 750 nm, and its place is only rough.", "r²SCAN puts the filled d bands of Cu too high, so any transitions from them begin too low, in a true metal by some tenths of an eV. These are the figures of the magnetic order that is given, and can change much with that order. The plasma energy and colour can be far off if the moments are false.", "The lowest plasmon is taken as the first energy at which ε₁ rises through zero with an ε₂ under 2, or under 5 if that zero is sharp. The strongest peak of energy loss can lie far higher. Over 8 eV ε₁ often grazes zero, so the plasmon can be many eV wide, and another zero could have counted. Its energy hasn't been tested against measurement.", "The remaining notes are on the crystal's structure and ground state.", "r²SCAN can give a metal moments that are too large, or that the real one lacks, and can choose the wrong order."], "values": {"unscreened_plasma_energy_of_free_electrons_eV": 4.03, "least_unscreened_plasma_energy_over_polarisations_eV": 3.56, "polarisation_of_plasmon_and_onset": "across c", "lowest_plasmon_eV": 13.39, "interband_onset_eV": null, "reflectance_percent": {"450 nm": 54, "550 nm": 54, "633 nm": 55, "650 nm": 56}, "permittivity_at_633_nm": {"ε1": -0.69, "ε2": 20}, "dip_in_reflectance": {"wavelength_nm": 400, "reflectance_percent": 52}, "interband_ε2": {"0.5 eV": 72, "0.75 eV": 52, "1 eV": 44, "1.25 eV": 35, "1.5 eV": 27, "2 eV": 20, "3 eV": 17, "5 eV": 7.0}, "plasmonic_quality_−ε1/ε2_at_633_nm": 0.03, "colour_CIELAB": {"L*": 79, "a*": -1, "b*": 0, "C*": 1}, "sunlight_absorbed_by_an_opaque_piece_percent": 38, "daylight_through_a_10_nm_film_percent": 20, "width_of_hyperbolic_range_eV": 0.0, "absorption_of_a_small_sphere_in_water_um2_per_um3": {"400 to 700 nm": 13, "700 to 1350 nm": 4.7}, "mean_interband_ε2_from_800_to_2500_nm": 44}, "structure": {"cell": {"a": 2.588, "c": 7.232}, "sites": [["V", "1a", 0, 0, 0], ["Ni", "1b", 0.5, 0.5, 0.244], ["Cu", "1b", 0.5, 0.5, 0.7328], ["Zn", "1a", 0, 0, 0.4806]], "relaxed_in": "r²SCAN", "starting_structure": "a calculated one from the Alexandria database"}, "ground_state": {"method": "r²SCAN", "program": "dft", "energy_above_hull_meV_per_atom": 53, "magnetic_order": "antiferromagnetic"}, "notes_on_the_results": {"notes": ["The free electrons' plasma energy is 4.03 eV (4.2 across c and 3.6 along c). The plasmon is given for light polarised across c, where the crystal conducts best. That polarisation's ε₁ first rises through zero at 1.89 eV, but with an ε₂ of 22 that is too damped to count as a plasmon. The lowest zero that is sharp, or has little loss, is the plasmon at 13.39 eV.", "For light polarised across c, the ε₂ of the transitions between bands is already over 1 at 0.3 eV, the lowest energy that is looked at, so no onset is given. A clear window, in which it stays under 1 just above the plasmon, is looked for only where the plasmon lies under 5 eV.", "At 633 nm, by axis, ε is 0.76 + 21i across c and −3.6 + 19i along c. Depending on the polarisation, it reflects 54% across c and 57% along c, a contrast of 2 points by the unrounded values.", "The absorption of a small sphere of it in water has no strong, clear peak between 0.5 and 5 eV, but rises to 76 μm² per μm³ by 5 eV. The sphere's plasmon needs ε₁ near −3.5 and a small ε₂.", "From 1.89 eV to 2.17 eV, ε₁ is negative for one polarisation and positive for another. But to count as hyperbolic it has to be larger in size than ε₂ in both, and no such range is 0.05 eV wide. Within that stretch it comes nearest at 2.09 eV, where ε is 1.8 + 21i across c and −1.6 + 18i along c."]}, "run_times": {"this_property": ["r²SCAN single point with independent-particle optics (8 atoms, 2,268 k-points, 567-point k-mesh for the optics, 116 bands, k·p interpolation between the k-points, spin-polarised): 74 s on 16 vCPUs (AMD EPYC)."]}}